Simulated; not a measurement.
{"formula": "CoV3O8", "space_group": "P1", "property": "orbital make-up of the electronic states", "method": {"name": "r²SCAN+U (U = 2.3 eV on Co and 1 eV on V), with Löwdin's projections of the states", "program": "our DFT code", "known_error": "In our tests on eleven compounds of Cr to Ni, VASP's U, which acts on other orbitals than our DFT code's, gave the d states 1 to 9 points more of the valence edge, in one made the lowest empty state another band's, and moved the d states' centre up by up to 0.4 eV and the anion's p down by up to 0.6 in the five where those were compared, while another choice of orbitals often changes a share by 10 to 60% of itself."}, "notes": ["Our DFT code projects the states on free atoms' orbitals, made orthogonal by Löwdin's method, and our own script averages over energy, so counts and shares are approximate.", "A shell's centre is the mean energy of the middle 80% of its filled states, over all its element's atoms, and its marks are the means around their 10% and 90% points. Its count includes its share of the bonds, so a formally empty shell has one too.", "What a shell has below the lowest energy that is counted, as in the 2s bands of N, O and F, is left out, so its count can be short.", "Energies are from the valence-band top, and states are counted down to −12 eV. A shell may have gaps between its marks, so its centre is a mean and needn't be a level. Weight in a distant band can pull a mark far out, and the centre too.", "The U lowers the filled states of the shell that it acts on and raises the empty ones, so these figures depend on its size.", "The shares of the highest filled and the lowest empty state are means over any states that are degenerate with them. Those within 0.3 eV can differ, since a flatter band nearby can outweigh that state.", "The rest of the states lies in shells that aren't named, such as most elements' outer s, or in no orbital, as between the atoms. Most metals' empty p shells aren't projected on, so their neighbours' counts and shares take in part of that weight.", "The remaining notes are on the crystal's structure and ground state.", "In our tests on oxides, the gap in r²SCAN with a U missed measured ones by 0.5 eV on average, and was about as often too wide as too narrow.", "r²SCAN+U can choose the wrong magnetic order, or give one to a crystal that really has none."], "caution": "The crystal's structure or ground state is in some doubt; see the notes after the results.", "values": {"filled_shells": {"Co 3d": {"electrons_per_atom": 7.1, "centre_eV": -2.63, "lower_mark_eV": -5.7, "upper_mark_eV": -0.4}, "V 3d": {"electrons_per_atom": 2.9, "centre_eV": -4.25, "lower_mark_eV": -6.1, "upper_mark_eV": -0.9}, "O 2p": {"electrons_per_atom": 4.8, "centre_eV": -3.74, "lower_mark_eV": -5.9, "upper_mark_eV": -1.6}}, "shares_within_0.3_eV_of_the_valence_band_top_percent": {"V 3d": 72, "O 2p": 21, "Co 3d": 5, "the rest": 2}, "shares_within_0.3_eV_of_the_conduction_band_bottom_percent": {"V 3d": 81, "O 2p": 16, "Co 3d": 1, "the rest": 2}, "shares_of_the_highest_filled_state_percent": {"V 3d": 70, "O 2p": 23, "Co 3d": 5, "the rest": 2}, "shares_of_the_lowest_empty_state_percent": {"V 3d": 84, "O 2p": 13, "the rest": 2}}, "structure": {"cell": {"a": 3.757, "b": 6.307, "c": 6.371, "alpha": 74.24, "beta": 89.78, "gamma": 72.69}, "sites": [["Co", "1a", 0, 0, 0], ["V", "1a", 0.5871, 0.8141, 0.4063], ["V", "1a", 0.758, 0.5978, 0.9864], ["V", "1a", 0.8881, 0.2036, 0.4175], ["O", "1a", 0.0499, 0.8903, 0.3586], ["O", "1a", 0.1782, 0.637, 0.9847], ["O", "1a", 0.4246, 0.1398, 0.3834], ["O", "1a", 0.5539, 0.8862, 0.0691], ["O", "1a", 0.6508, 0.6901, 0.6861], ["O", "1a", 0.7462, 0.5062, 0.338], ["O", "1a", 0.852, 0.3072, 0.0513], ["O", "1a", 0.9254, 0.1335, 0.6815]], "relaxed_in": "r²SCAN+U (U = 2.3 eV on Co and 1 eV on V)", "starting_structure": "a calculated one from the Alexandria database"}, "ground_state": {"method": "r²SCAN+U", "program": "our DFT code", "energy_above_hull_meV_per_atom": 47, "magnetic_order": "antiferromagnetic"}, "notes_on_the_results": {"notes": ["The remaining notes are on the crystal's structure and ground state.", "The crystal's relaxation began in space group Cm with 12 atoms in the primitive cell, and didn't keep that symmetry.", "The crystal lies 47 meV per atom above another structure of this formula, one from the Materials Project in space group Iba2.", "The electrons with a U may settle in several states, and this is the lowest that a search found in this cell."]}, "run_times": {"this_property": ["Our DFT code, r²SCAN+U single point with density of states (24 atoms, 80 k-points, 720-point k-mesh for the density of states, spin-polarised): 6.0 min on 16 vCPUs (Intel Xeon)."]}}